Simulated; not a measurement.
{"material": "amorphous SiO₂/largely crystalline HfO₂ with an oxide layer of 50% Sn and 50% Ti, at 10.9×10¹⁴ cations/cm²", "family": "thinner and thicker dipole layers between amorphous silica and largely crystalline hafnia", "design": {"dopant": "Ti", "codopant": "Sn", "share": 50, "cations": 12}, "added_cations_1e14_per_cm2": {"Sn": 5.44, "Ti": 5.44}, "method": "Learned potentials made this structure. NEP89 quenched the two films, and PET-MAD relaxed them, and then, with every mass set to 25 u, melted the middle of the stack at 5000 K, held it at 3200 K for 4.5 ps, cooled it to 1400 K in 9 ps and then to 100 K, and relaxed it. r²SCAN at 500 eV (PAW, Γ point, dipole correction) then relaxed it for up to 12 steps, towards 0.12 eV/Å. Atoms tagged 0 stayed where the potentials put them, and those tagged 2 moved as one body. The undoped stacks' and crystalline oxides' values were calculated beforehand in the DFT code, with the same PAW files. A threshold shift is the vacuum step of a blank, which is the same stack with a layer of HfO₂, less this stack's. The blank's layer has as many cations as this one. What HSE06 adds to the blank is taken from a blank with eight. No cell was tested for whether bonds still join the silica to the hafnia.", "check_against_measurements": "At this dose the method failed its check. With La, Al and Y, mean shifts from the blank were 0.37 V off, where predicting no shift gives 0.29, though the three came out in the measured order. From the stack with no layer, which wasn't the check's zero, they were 0.20 V off. The measured values were interpolated or scaled from other doses, and the other elements and quantities are unchecked at this one. No measured shift was compared for Sn. Measured with Ti alone, in other stacks: about +0.25 V for 1 nm of its oxide (Maeng et al., Applied Physics Letters 96, 082905, 2010).", "limits": "There is no silicon channel, gate metal or fixed charge, and the layer was put at the interface by hand. The potentials have no explicit long-range electrostatics. PET-MAD's energies favour large dipoles more than r²SCAN's do, so it probably exaggerates differences between layers. The slab's free faces can set its gap. The melt's height is fixed by an assumed volume for each oxide, which the added thickness mostly repeats.", "note": "This is one small glass. Its step scatters from glass to glass by 0.6 to 1.2 V, depending on the layer, so only the mean of many is a prediction. A state's shares are as the DFT code divides it among the atoms, and another division would give other shares.", "zero_of_the_shifts": "The blank only adds HfO₂ to HfO₂, which should shift nothing, yet its vacuum step lies 0.41 ± 0.05 V from that of the stack with no layer, for an unknown cause. So the zero of these shifts is unsure by about that much, and those from the blank were mostly more negative than the measured ones. This layer's mean shift is negative from the blank and positive from the stack with no layer, so the calculation doesn't show which way it moves a threshold.", "threshold_shift_of_all_cells_V": {"mean": -0.137, "standard_error": 0.065, "cells": 120, "mean_from_the_stack_with_no_layer": 0.294}, "r2SCAN": {"vacuum_step_hafnia_less_silica_eV": -1.653, "slab_gap_eV": 3.227, "highest_filled_state_shares": {"O": 0.95, "Si": 0.0, "Hf": 0.04, "Ti": 0.02, "Sn": 0.0}, "lowest_empty_state_shares": {"O": 0.21, "Si": 0.0, "Hf": 0.03, "Ti": 0.72, "Sn": 0.03}, "threshold_shift_V": 0.368, "largest_force_left_eV_per_angstrom": 0.1, "dopants": {"Sn": {"effective_coordination_number": 4.87, "oxygen_bond_angstrom": 2.004, "share_of_its_oxygens_on_Si": 0.44, "share_of_its_oxygens_on_Hf": 0.56}, "Ti": {"effective_coordination_number": 4.62, "oxygen_bond_angstrom": 1.878, "share_of_its_oxygens_on_Si": 0.13, "share_of_its_oxygens_on_Hf": 0.7}}, "Si_O_Si_bridges": 40, "oxygens_on_one_Si": 16, "O_O_bonds": 0}, "structure_from_the_learned_potentials": {"cell_angstrom": [10.5, 10.5, 31.0], "elements": "O O Si Si Si Si O Si O O O Si O O O O O O O O Si Si Si Si O O O O O O O Si O O O O O O Si O Si O O O Si Si Si Si O O Si Si Si O O O Si O O O O O O Si Si Si O O O O O O Hf O O O Hf O Hf O O Hf Hf O Hf O O O O Hf O Hf Hf O O O O O O O O O O O O O O O O Hf O O Hf Hf O Hf O O O O Hf Hf Hf O Hf Hf Hf Hf O O O O O O Hf O O O O Hf Hf O O Hf O O O Ti Ti Sn Ti Sn O O Sn O O O Sn Ti O O O Ti O Sn O O O O O O Ti O O O O Sn O O", "tags": "010000111110011101010010010000100010011011011011111011111011000100110000112111222221222122211122112221212111111212222112121212211211222112112121111111111111111111111111111111111111", "positions_angstrom": [[1.488, 1.186, 7.261], [3.342, 1.556, 9.908], [5.208, 3.607, 6.605], [2.001, 6.512, 8.826], [0.108, 1.765, 7.956], [2.524, 10.424, 7.035], [1.564, 0.142, 14.073], [7.525, 1.109, 18.276], [7.302, 1.262, 12.728], [3.348, 9.185, 12.762], [10.004, 0.97, 12.662], [10.142, 4.735, 8.256], [2.964, 9.984, 8.554], [9.868, 7.891, 10.386], [4.796, 9.99, 10.771], [5.93, 1.266, 18.168], [0.076, 7.246, 5.462], [5.465, 6.284, 12.581], [6.92, 10.474, 6.474], [0.364, 9.341, 16.26], [5.449, 0.636, 6.808], [6.545, 5.991, 6.747], [4.583, 5.041, 12.041], [3.738, 6.014, 6.47], [5.057, 3.62, 8.222], [6.744, 3.837, 10.11], [7.717, 6.801, 5.991], [5.443, 2.107, 6.128], [2.614, 6.814, 5.638], [1.752, 9.341, 6.104], [1.994, 7.216, 10.276], [5.653, 4.68, 9.285], [9.348, 0.839, 7.446], [1.266, 7.563, 7.83], [7.318, 7.761, 10.599], [9.539, 5.99, 7.435], [3.376, 6.123, 8.055], [5.419, 3.97, 18.362], [8.254, 3.872, 10.64], [9.103, 8.836, 6.577], [4.708, 9.991, 12.42], [0.576, 1.714, 9.523], [10.342, 3.314, 7.475], [8.731, 2.363, 10.877], [8.622, 1.063, 11.848], [9.23, 7.217, 6.391], [1.577, 4.524, 12.368], [7.038, 8.762, 14.202], [4.585, 5.149, 10.397], [9.172, 4.516, 9.503], [1.853, 1.746, 10.56], [4.172, 0.146, 9.433], [1.851, 9.797, 12.671], [8.281, 4.828, 11.961], [0.596, 5.797, 11.913], [8.31, 10.326, 17.677], [0.677, 7.34, 11.257], [7.96, 9.428, 8.671], [1.643, 3.169, 11.404], [8.553, 10.15, 11.053], [6.523, 4.466, 6.179], [3.907, 4.44, 6.042], [3.986, 0.092, 6.288], [8.458, 8.817, 10.145], [1.427, 7.761, 6.213], [8.323, 10.082, 7.244], [2.127, 4.771, 18.138], [5.198, 3.67, 12.596], [5.176, 6.732, 6.28], [1.083, 5.178, 8.866], [6.45, 5.825, 8.398], [5.37, 0.556, 8.427], [7.465, 2.044, 21.514], [0.388, 2.836, 19.645], [7.392, 4.218, 23.716], [7.653, 8.644, 20.357], [5.799, 9.663, 20.076], [9.071, 6.018, 21.809], [7.393, 7.999, 25.095], [0.398, 6.752, 23.514], [3.893, 4.224, 23.726], [5.644, 5.334, 23.999], [3.891, 8.002, 25.101], [0.172, 5.282, 19.85], [5.643, 0.09, 24.008], [0.393, 4.223, 23.725], [9.143, 1.453, 25.488], [5.721, 0.428, 21.83], [2.142, 1.458, 25.495], [3.893, 2.754, 25.119], [5.643, 1.455, 25.485], [0.43, 6.763, 21.188], [8.16, 3.556, 16.006], [3.952, 5.259, 19.909], [2.143, 9.15, 25.532], [2.143, 3.902, 25.538], [3.323, 7.088, 17.912], [9.036, 0.363, 21.926], [9.139, 3.898, 25.537], [0.396, 9.477, 23.715], [3.885, 1.505, 23.532], [10.188, 3.985, 17.014], [2.141, 6.708, 25.479], [8.33, 2.414, 17.8], [7.391, 1.5, 23.53], [10.063, 8.544, 21.401], [3.022, 8.742, 15.833], [2.182, 2.783, 21.569], [2.163, 9.747, 18.028], [1.988, 4.121, 20.048], [2.368, 7.959, 21.186], [3.881, 6.753, 23.515], [1.492, 7.748, 17.284], [0.395, 8.0, 25.1], [5.645, 9.146, 25.527], [2.143, 0.096, 24.013], [7.393, 9.473, 23.709], [5.332, 8.056, 21.189], [9.191, 2.712, 14.662], [3.891, 9.477, 23.715], [1.914, 9.559, 20.001], [0.393, 2.753, 25.12], [3.861, 1.538, 21.29], [9.144, 6.703, 25.467], [0.366, 1.729, 21.405], [9.143, 5.334, 23.999], [2.142, 5.34, 24.004], [3.883, 6.687, 21.418], [5.621, 8.975, 18.271], [5.646, 3.9, 25.538], [0.795, 7.837, 19.188], [2.052, 0.292, 21.808], [5.641, 6.706, 25.466], [0.395, 1.505, 23.533], [7.393, 2.751, 25.116], [2.066, 5.48, 21.753], [9.26, 2.82, 21.844], [9.142, 9.143, 25.525], [7.598, 5.314, 15.153], [7.297, 6.92, 21.388], [9.144, 0.09, 24.008], [8.681, 7.64, 16.75], [7.391, 6.746, 23.511], [1.484, 4.254, 16.27], [0.191, 0.205, 19.907], [3.404, 2.432, 19.298], [1.311, 6.188, 16.036], [7.328, 6.334, 16.552], [9.184, 9.746, 20.506], [2.128, 0.094, 16.14], [4.406, 2.293, 17.7], [9.349, 4.009, 18.912], [6.829, 5.998, 19.739], [7.674, 3.587, 20.07], [0.383, 1.946, 14.084], [3.646, 3.833, 16.592], [6.419, 2.643, 15.475], [5.684, 5.55, 21.907], [4.681, 8.174, 16.786], [9.02, 9.315, 16.337], [3.042, 5.186, 12.502], [0.92, 8.494, 12.382], [6.235, 8.087, 15.461], [5.963, 4.446, 20.085], [8.028, 7.662, 13.538], [7.343, 6.533, 12.13], [1.189, 3.862, 13.854], [1.764, 0.424, 11.51], [3.802, 1.076, 16.559], [7.622, 0.722, 19.892], [5.435, 6.238, 16.957], [3.868, 10.361, 20.094], [4.052, 5.213, 17.846], [4.521, 0.937, 13.132], [8.017, 5.05, 17.639], [8.071, 9.843, 14.859], [1.276, 1.967, 15.886], [5.901, 2.218, 13.657], [5.997, 9.264, 13.074], [5.529, 2.899, 21.23]]}, "structure_after_r2SCAN": {"cell_angstrom": [10.5, 10.5, 31.0], "elements": "O O Si Si Si Si O Si O O O Si O O O O O O O O Si Si Si Si O O O O O O O Si O O O O O O Si O Si O O O Si Si Si Si O O Si Si Si O O O Si O O O O O O Si Si Si O O O O O O Hf O O O Hf O Hf O O Hf Hf O Hf O O O O Hf O Hf Hf O O O O O O O O O O O O O O O O Hf O O Hf Hf O Hf O O O O Hf Hf Hf O Hf Hf Hf Hf O O O O O O Hf O O O O Hf Hf O O Hf O O O Ti Ti Sn Ti Sn O O Sn O O O Sn Ti O O O Ti O Sn O O O O O O Ti O O O O Sn O O", "tags": "010000111110011101010010010000100010011011011011111011111011000100110000112111222221222122211122112221212111111212222112121212211211222112112121111111111111111111111111111111111111", "positions_angstrom": [[1.488, 1.186, 7.261], [3.334, 1.541, 9.938], [5.208, 3.607, 6.605], [2.001, 6.512, 8.826], [0.108, 1.765, 7.956], [2.524, 10.424, 7.035], [1.435, 0.198, 14.009], [7.173, 1.162, 18.126], [7.101, 1.23, 12.556], [3.206, 9.173, 12.71], [9.801, 0.849, 12.735], [10.142, 4.735, 8.256], [2.964, 9.984, 8.554], [9.835, 7.887, 10.339], [4.747, 9.933, 10.743], [5.585, 1.317, 17.97], [0.076, 7.246, 5.462], [5.386, 6.303, 12.572], [6.92, 10.474, 6.474], [0.06, 9.36, 16.13], [5.449, 0.636, 6.808], [6.545, 5.991, 6.747], [4.512, 5.071, 12.001], [3.738, 6.014, 6.47], [5.057, 3.62, 8.222], [6.738, 3.844, 10.124], [7.717, 6.801, 5.991], [5.443, 2.107, 6.128], [2.614, 6.814, 5.638], [1.752, 9.341, 6.104], [1.966, 7.225, 10.276], [5.653, 4.68, 9.285], [9.348, 0.839, 7.446], [1.266, 7.563, 7.83], [7.288, 7.749, 10.607], [9.539, 5.99, 7.435], [3.376, 6.123, 8.055], [5.047, 4.018, 18.196], [8.248, 3.905, 10.655], [9.103, 8.836, 6.577], [4.561, 9.974, 12.369], [0.553, 1.723, 9.516], [10.342, 3.314, 7.475], [8.743, 2.406, 10.946], [8.501, 1.047, 11.809], [9.23, 7.217, 6.391], [1.514, 4.53, 12.314], [6.839, 8.792, 14.174], [4.563, 5.178, 10.363], [9.175, 4.517, 9.508], [1.827, 1.742, 10.545], [4.172, 0.146, 9.433], [1.717, 9.806, 12.642], [8.25, 4.883, 11.96], [0.536, 5.796, 11.864], [8.009, 10.334, 17.676], [0.626, 7.342, 11.226], [7.96, 9.428, 8.671], [1.613, 3.168, 11.375], [8.494, 10.153, 11.004], [6.523, 4.466, 6.179], [3.907, 4.44, 6.042], [3.986, 0.092, 6.288], [8.425, 8.8, 10.131], [1.427, 7.761, 6.213], [8.323, 10.082, 7.244], [1.761, 4.842, 17.983], [5.117, 3.685, 12.515], [5.176, 6.732, 6.28], [1.083, 5.178, 8.866], [6.45, 5.825, 8.398], [5.37, 0.556, 8.427], [7.044, 2.126, 21.354], [0.005, 2.897, 19.465], [6.955, 4.29, 23.536], [7.246, 8.746, 20.269], [5.375, 9.732, 19.925], [8.65, 6.152, 21.616], [6.956, 8.071, 24.915], [-0.04, 6.825, 23.334], [3.455, 4.296, 23.546], [5.206, 5.407, 23.819], [3.453, 8.074, 24.921], [-0.242, 5.328, 19.687], [5.206, 0.163, 23.828], [-0.045, 4.295, 23.545], [8.705, 1.525, 25.308], [5.3, 0.501, 21.659], [1.704, 1.53, 25.315], [3.455, 2.826, 24.939], [5.205, 1.527, 25.305], [0.018, 6.832, 20.996], [7.921, 3.625, 15.83], [3.565, 5.304, 19.742], [1.705, 9.222, 25.352], [1.705, 3.975, 25.358], [2.994, 7.124, 17.772], [8.634, 0.43, 21.746], [8.702, 3.971, 25.357], [-0.042, 9.549, 23.535], [3.448, 1.577, 23.352], [9.844, 4.055, 16.884], [1.704, 6.78, 25.299], [8.01, 2.439, 17.629], [6.954, 1.573, 23.35], [9.783, 8.686, 21.12], [2.711, 8.766, 15.71], [1.777, 2.849, 21.391], [1.819, 9.772, 17.909], [1.585, 4.188, 19.879], [1.969, 8.015, 21.019], [3.443, 6.825, 23.335], [1.165, 7.749, 17.114], [-0.043, 8.072, 24.92], [5.207, 9.218, 25.347], [1.705, 0.168, 23.833], [6.955, 9.545, 23.529], [4.9, 8.114, 21.002], [9.0, 2.898, 14.438], [3.453, 9.55, 23.536], [1.468, 9.61, 19.862], [-0.045, 2.826, 24.94], [3.443, 1.6, 21.121], [8.706, 6.775, 25.287], [-0.052, 1.8, 21.228], [8.705, 5.406, 23.819], [1.705, 5.412, 23.824], [3.463, 6.741, 21.244], [5.259, 9.037, 18.115], [5.208, 3.972, 25.358], [0.432, 7.842, 18.987], [1.61, 0.361, 21.638], [5.203, 6.778, 25.286], [-0.043, 1.577, 23.353], [6.955, 2.824, 24.936], [1.648, 5.55, 21.568], [8.847, 2.901, 21.646], [8.704, 9.216, 25.345], [7.28, 5.362, 14.99], [6.858, 7.0, 21.21], [8.707, 0.162, 23.828], [8.372, 7.663, 16.656], [6.953, 6.819, 23.332], [1.142, 4.293, 16.118], [-0.221, 0.318, 19.689], [3.027, 2.481, 19.117], [0.991, 6.213, 15.845], [6.988, 6.376, 16.397], [8.778, 9.853, 20.292], [1.818, 0.116, 16.06], [4.047, 2.345, 17.548], [8.954, 4.048, 18.764], [6.417, 6.072, 19.557], [7.256, 3.65, 19.89], [0.179, 1.992, 14.0], [3.282, 3.87, 16.437], [6.221, 2.618, 15.352], [5.266, 5.614, 21.729], [4.359, 8.187, 16.643], [8.733, 9.349, 16.305], [2.972, 5.198, 12.47], [0.799, 8.491, 12.369], [5.972, 8.106, 15.383], [5.556, 4.514, 19.93], [7.895, 7.726, 13.566], [7.269, 6.554, 12.16], [1.079, 3.862, 13.786], [1.636, 0.423, 11.474], [3.481, 1.115, 16.397], [7.202, 0.825, 19.749], [5.084, 6.257, 16.78], [3.443, 10.413, 19.958], [3.691, 5.251, 17.688], [4.348, 0.928, 13.049], [7.655, 5.085, 17.484], [7.774, 9.932, 14.864], [0.904, 1.969, 15.851], [5.746, 2.188, 13.535], [5.843, 9.253, 13.013], [5.108, 2.968, 21.068]]}, "run_times": ["melt and quench of 2 cells with the learned potential PET-MAD, 64 runs (180 atoms): 2,502 to 6,397 s each on 4 vCPUs (AMD EPYC, Intel Xeon).", "r²SCAN relaxation, 127 runs (180 atoms): 124 to 801 s each on 16 vCPUs (AMD EPYC, Intel Xeon).", "HSE06 single point, 4 runs (180 atoms): 538 to 1,555 s each on 16 vCPUs (AMD EPYC, Intel Xeon)."]}